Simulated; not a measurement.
{"material": "amorphous Sn₆₄Ga₃₆ oxide", "nominal_atomic_percent": {"Ga": 12.77, "O": 64.54, "Sn": 22.7}, "how_its_cells_were_made": "The learned potential PET-MAD-S 1.6 cooled 6 melts of about 100 atoms (starting temperature 3100 to 3600 K) at 69 to 79 K/ps, with its pressure corrected to DFT's, to 45% of their starting temperature, and then to 300 K in a few ps. VASP, in r²SCAN+rVV10 without spin, then relaxed each glass's atoms and volume at 0 K. Springs kept the hot anions from pairing. So fast a quench leaves more disorder than a real glass has, and the composition may really crystallise or unmix.", "cell": "Number 6 of 6. One cell's values scatter about the glass's.", "atoms_in_the_cell": {"Ga": 12, "O": 64, "Sn": 23}, "structure": {"method": "A learned potential's quench, last relaxed in r²SCAN+rVV10 by our DFT code.", "cubic_cell_side_angstrom": 10.757, "positions_angstrom": {"Ga": [[0.7, 7.27, 6.47], [6.84, 6.63, 0.04], [5.51, 8.23, 4.65], [4.44, 0.57, 1.72], [7.89, 0.54, 8.45], [8.0, 5.08, 2.68], [5.5, 0.27, 6.27], [7.05, 2.67, 0.82], [0.48, 10.72, 7.98], [2.85, 9.12, 6.11], [10.53, 5.67, 8.79], [2.38, 2.88, 2.69]], "O": [[2.21, 7.95, 7.49], [8.11, 4.01, 10.62], [6.34, 1.34, 2.03], [3.42, 8.7, 10.47], [5.05, 0.2, 10.73], [4.32, 5.15, 7.72], [1.06, 0.04, 9.77], [9.19, 4.78, 7.92], [3.3, 4.72, 2.67], [6.64, 3.91, 2.43], [2.42, 8.32, 2.1], [0.01, 0.88, 6.38], [4.66, 9.37, 5.79], [7.38, 0.25, 6.62], [7.1, 1.72, 9.75], [7.8, 7.49, 6.81], [0.24, 8.22, 0.1], [1.3, 5.44, 7.72], [2.84, 5.81, 10.29], [2.76, 5.11, 5.58], [10.41, 8.66, 5.46], [5.11, 9.71, 2.48], [8.5, 10.08, 1.65], [5.29, 6.65, 5.6], [8.58, 2.2, 7.72], [5.18, 6.11, 1.0], [2.44, 3.34, 0.87], [10.48, 5.87, 5.57], [6.02, 8.32, 0.26], [10.59, 5.47, 10.6], [5.66, 2.82, 7.9], [7.24, 8.69, 4.15], [10.39, 7.41, 8.05], [4.03, 1.99, 2.89], [3.17, 2.29, 9.16], [8.78, 2.22, 1.47], [2.17, 10.25, 4.58], [9.52, 10.2, 8.37], [2.05, 7.67, 5.02], [7.84, 6.61, 1.65], [10.14, 7.65, 3.02], [4.97, 0.07, 8.12], [7.67, 2.93, 4.89], [4.65, 7.27, 3.33], [4.82, 7.66, 8.35], [7.16, 9.57, 8.93], [10.06, 3.28, 5.53], [6.58, 5.61, 9.24], [9.77, 4.9, 2.2], [2.66, 0.48, 1.03], [1.63, 2.73, 4.35], [4.07, 1.52, 5.94], [5.29, 3.19, 0.13], [6.94, 4.65, 6.83], [6.09, 0.63, 4.45], [0.54, 2.13, 1.77], [4.98, 3.89, 4.95], [0.53, 10.11, 2.24], [8.53, 7.28, 10.11], [8.02, 5.86, 4.4], [0.12, 2.77, 9.84], [2.15, 10.52, 7.19], [8.95, 0.49, 4.01], [2.06, 2.87, 6.92]], "Sn": [[3.03, 6.45, 8.49], [9.79, 6.97, 1.03], [8.66, 4.62, 5.89], [3.95, 4.61, 0.65], [1.02, 4.23, 5.86], [4.38, 7.99, 1.46], [8.89, 7.65, 4.7], [8.86, 1.49, 5.78], [4.1, 5.58, 4.26], [5.01, 1.7, 9.43], [9.86, 0.73, 2.23], [10.04, 3.62, 0.66], [1.75, 1.84, 10.47], [1.99, 1.19, 5.68], [6.08, 6.36, 7.42], [8.71, 8.37, 8.46], [5.91, 2.53, 3.78], [1.67, 9.48, 0.53], [7.53, 3.72, 8.67], [1.07, 8.78, 3.64], [5.2, 9.33, 9.47], [4.06, 3.4, 6.77], [7.08, 10.39, 2.96]]}}, "density": {"method": "The volume that VASP's r²SCAN+rVV10 gave after the learned potential's quench.", "known_error": "It was 4% from the measured density (root mean square) in 45 oxide glasses and dense films.", "g_per_cm3": 6.12}, "thermal_conductivity": {"method": "Calculated by the harmonic theory of Allen and Feldman, in r²SCAN+rVV10 without spin, by our plane-wave PAW DFT code. That relaxed the cell's atoms again at its volume, to 0.003 eV/Å, and found its force constants by perturbation theory, at 500 eV and Γ. They were interpolated to 4×4×4 wavevectors, with the long-ranged forces of the Born charges. A mode's diffusivity sums its couplings to the others by the heat flux, and we gave that sum's delta function a Gaussian's standard deviation of 1.1 meV, which is four spacings of the lower half of the modes. The modes have Bose–Einstein statistics, and the structure is frozen at every temperature. Anharmonicity, the long free paths of sound waves, any electrons' heat and a film's interfaces are left out.", "known_error": "It usually reads low, and it failed its check on films. For about 55 bulk oxide glasses at room temperature, it gave a median 0.8 of the measured value, and 0.65 to 1.1 for eight in ten. About a quarter of those were measured as diffusivities, which we multiplied by our own heat capacities. For 19 oxide and nitride films the median was 0.8 too, but that range was 0.5 to 1.6, and it predicted the changes between one laboratory's films no better than assuming none. In–Zn and In–Ga–Zn oxides read 0.45 to 0.75, and no oxide of Hf or Zr could be checked. Other temperatures are nearly unchecked, and the cold values can be much lower still, as Si₃N₄'s was at 100 K.", "cautions": ["Some of these results are doubtful; see the notes after them."], "at_300_k_w_per_m_k": 0.84, "along_x_y_and_z_at_300_k_w_per_m_k": [0.88, 0.841, 0.799], "by_temperature_w_per_m_k": {"100 K": 0.448, "150 K": 0.601, "200 K": 0.709, "250 K": 0.785, "300 K": 0.84, "400 K": 0.908, "500 K": 0.946, "600 K": 0.968}, "notes_on_the_results": {"cautions": ["In this cell, some interpolated modes away from Γ are imaginary, and are left out.", "In this cell, halving or doubling the Gaussian changes the value at 100 K by 12%."]}}, "dielectric_response": {"method": "Perturbation theory in r²SCAN+rVV10 by our DFT code, on a shifted 2×2×2 mesh, with the ions' part from the harmonic modes at Γ. One soft mode can dominate that part in a cell.", "known_error": "These weren't themselves checked against measurements. In 356 oxide cells both constants were a median 2% above those of a method in VASP, whose static constant erred by about 25% against measured oxides. That one was 1.6 to 1.8 times too high for five of nine films with much La or Zr, and only 0.4 to 0.6 of the four highest measured constants, those of Nb₂O₅, SrTa₂O₆, LaLuO₃ and a bismuth borate.", "electronic_dielectric_constant": 4.03, "static_dielectric_constant": 15.1, "mean_born_charges_e": {"Ga": 3.08, "O": -2.03, "Sn": 4.05}}, "run_times": ["r²SCAN+rVV10 relaxation, perturbation theory with a field and Allen–Feldman sums in our DFT code (99 atoms): 704 s on 16 vCPUs (AMD EPYC)."]}